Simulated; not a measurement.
{"formula": "RbSiH", "space_group": "P2_1/m", "property": "relaxed structure and formation energy", "method": {"name": "r²SCAN+rVV10", "program": "dft", "known_error": "On layered crystals in our tests, it missed measured formation enthalpies by 0.08 eV per atom and volumes by 1.9% on average. Its competing phases and elements may have used any of our builds. Put on one zero, their energies agreed within 0.13 meV per atom in nine of ten, but about one magnetic run in fifty ended in another state."}, "notes": ["A learned potential took the relaxation's first steps, and DFT finished it. No distortion of lower symmetry was looked for, except any that an order of spins or orbitals brings, so the crystal may be unstable against one.", "The hull is built from a list of measured and predicted phases of these elements, in the same method. Most of those were relaxed by a learned potential and then loosely by DFT, which in a few left the potential's cell as it was.", "The formation energy leaves out zero-point energy, which matters with so much hydrogen.", "The formation energy is relative to bcc Rb, diamond Si and H₂ molecules.", "Our list of phases has no other structure of this formula, so none was compared."], "caution": "Some of these results are doubtful; see the notes after them.", "values": {"formation_energy_eV_per_atom": -0.158, "energy_above_hull_meV_per_atom": 41, "cohesive_energy_eV_per_atom": 2.82, "band_gap_eV": 1.02, "gap_is_direct": false, "least_direct_gap_eV": 1.13, "density_g_per_cm3": 2.68, "volume_Å3_per_atom": 23.62, "magnetic_order": "none", "dimensions_of_bonding": 2, "is_polar": false, "nearest_neighbours_Å": {"Si–H": 1.54, "Rb–H": 2.71}, "neighbours": {"Rb": "3 H (2 at 2.71 and 1 at 2.77 Å) and 5 Si (2 at 3.57, 2 at 3.58 and 1 at 3.64 Å)", "Si": "1 H at 1.54 Å, 2 Si at 2.48 Å (Si–Si–Si 107°) and 5 Rb (2 at 3.57, 2 at 3.58 and 1 at 3.64 Å)", "H": "1 Si at 1.54 Å and 3 Rb (2 at 2.71 and 1 at 2.77 Å) [HSiRb₃ tetrahedron, angles 95 to 113°]"}, "shortest_distances_of_other_pairs_Å": {"Rb–Rb": 3.99}, "lowest_mixture_of_other_formulas": [{"formula": "Rb2SiH6", "space_group": "Fm-3m", "share_of_atoms": 0.5, "formation_energy_eV_per_atom": -0.278, "structure_is_from": "our own calculations"}, {"formula": "RbSi", "space_group": "P-43n", "share_of_atoms": 0.444, "formation_energy_eV_per_atom": -0.136, "structure_is_from": "the Materials Project"}, {"formula": "Si", "share_of_atoms": 0.056}], "energy_above_that_mixture_meV_per_atom": 41}, "structure": {"cell": {"a": 5.298, "b": 3.993, "c": 7.13, "beta": 110.05}, "sites": [["Rb", "2e", 0.1689, 0.25, 0.3066], ["Si", "2e", 0.422, 0.25, 0.8922], ["H", "2e", 0.1409, 0.25, 0.9112]], "relaxed_in": "r²SCAN+rVV10", "before_relaxation": {"source": "a calculated one from the Alexandria database", "space_group": "P2_1/m", "cell": {"a": 5.428, "b": 4.019, "c": 7.142, "beta": 110.32}, "sites": [["Rb", "2e", 0.1717, 0.25, 0.3057], ["Si", "2e", 0.4258, 0.25, 0.891], ["H", "2e", 0.1473, 0.25, 0.9063]]}}, "notes_on_the_results": {"notes": ["The strongest bonds, judged by their lengths, form layers, and the shortest contact between those is Rb–Si at 3.92 Å.", "No moments survive from a start with parallel spins.", "The band gap is indirect, from a point near k = (0.42, 0.01, 0.2) to a point near k = (0.21, 0, 0.3). At their nearest, the two edges' k-points lie 0.24 Å⁻¹ apart. The least direct gap lies at a point near k = (0.29, 0, 0.28). Here k is in the reciprocal axes of the conventional cell.", "At its size, the gap in r²SCAN+rVV10 is typically 20 to 40% too narrow, by our tests, and can be under half the real one."]}, "run_times": {"relaxation_and_ground_state": ["The learned potential PET-MAD, first guess at the structure, which DFT may not use (6 atoms): 9 s on 4 vCPUs (AMD EPYC).", "r²SCAN+rVV10 single point, 2 runs (6 atoms): 8 s (270 k-points) and 9 s (72 k-points, spin-polarised) on 4 vCPUs (Intel Xeon).", "r²SCAN+rVV10 relaxation (6 atoms, 120 k-points, 7 steps): 6 s on 16 vCPUs (Intel Xeon).", "r²SCAN+rVV10 single point with band energies, 3 runs (6 atoms, 72 k-points): from 7 s (bands at 47 k-points) to 14 s (bands at 147 k-points) on 4 vCPUs (Intel Xeon), summing to 32 s.", "Together these used 5.5 vCPU-minutes."]}}